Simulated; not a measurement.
{"formula": "Na2HPO3", "space_group": "P2_1/c", "property": "refractive index and optical absorption", "method": {"name": "r²SCAN by independent particles, moved to HSE06's gap, without excitons, local fields, phonons or spin–orbit coupling", "program": "dft", "known_error": "In our tests on 54 crystals with direct gaps over 1.2 eV, it missed the refractive index measured below the gap by 3% on average, while Abbe numbers were about a quarter too high, and absorption near the edge was often only half the measured."}, "notes": ["The onsets share the error of HSE06's gap. In our tests on 19 crystals other than halides to which it gave over 6 eV, HSE06 missed the measured gap, mostly an edge of absorption, by 0.65 eV on average, and was usually too narrow.", "The remaining notes are on the crystal's structure and ground state.", "The gap in r²SCAN is typically 20 to 30% too narrow, by our tests."], "structure": {"cell": {"a": 4.987, "b": 6.92, "c": 10.723, "beta": 115.47}, "sites": [["Na", "4e", 0.0258, 0.0615, 0.2552], ["Na", "4e", 0.381, 0.1957, 0.6056], ["H", "4e", 0.4246, 0.5692, 0.5864], ["P", "4e", 0.2573, 0.7383, 0.5729], ["O", "4e", 0.0117, 0.1851, 0.9017], ["O", "4e", 0.1694, 0.6902, 0.9252], ["O", "4e", 0.4631, 0.6232, 0.1846]], "relaxed_in": "r²SCAN", "starting_structure": "a calculated one from the Materials Project"}, "values": {"refractive_index_at_long_wavelengths": 1.54, "electronic_permittivity": 2.37, "refractive_index_at_589_nm": 1.55, "birefringence_at_long_wavelengths": 0.01, "birefringence_at_589_nm": 0.01, "abbe_number": 65, "onset_of_direct_absorption_at_1_per_μm_eV": 7.85, "onset_above_band_gap_eV": 0.25, "onset_of_direct_absorption_at_10_per_μm_eV": 8.29, "direct_absorption_at_589_nm_per_μm": 0, "efficiency_of_an_ideal_solar_cell_0.5_μm_thick_by_direct_absorption_percent": 0.0}, "ground_state": {"method": "r²SCAN", "program": "dft", "energy_above_hull_meV_per_atom": 0, "magnetic_order": "none"}, "notes_on_the_results": {"notes": ["Every transition is moved up by 1.07 eV, which makes the least direct gap 7.71 eV, as in HSE06. The band gap in HSE06 is 7.60 eV, and without phonons nothing is absorbed between the two.", "The transition across r²SCAN's least direct gap, at Γ, is forbidden or nearly so: its Kane energy 2|p|²/m is under 0.01 eV. The first transition at that point whose mean Kane energy is 1 eV or more lies 0.77 eV higher.", "Some polarisation reaches 1 per μm at 7.82 eV, and at 8.06 eV all of them do, a spread of 0.24 eV. The first polarisation lies perpendicular to the bc plane and the last at 11° from c, 79° apart.", "Up to 15 eV, the mean ε₂, smoothed, has peaks of 2.6 at 8.8 eV, 2.6 at 9.7 eV and 2.4 at 12.8 eV."]}, "run_times": {"this_property": ["HSE06 single point with band energies (28 atoms, 16 k-points, bands at 4 k-points): 27 s on 16 vCPUs (AMD EPYC).", "r²SCAN single point with independent-particle optics, 2 runs (28 atoms, 48 k-points): 29 s (1 k-point for the optics, 58 empty bands) and 7.6 min (86 empty bands) on 4 vCPUs (AMD EPYC).", "Together these used 40 vCPU-minutes."]}}